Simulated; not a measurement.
{"material": "amorphous Ti₀.₈Sc₀.₂O₁.₉ on 4H-SiC", "family": "amorphous insulators on GaN and silicon carbide", "design": {"channel": "4H-SiC", "host": "Ti", "guest": "Sc", "share": 0.2, "nitrogen": 0}, "what": "one periodic stack of amorphous Ti₀.₈Sc₀.₂O₁.₉ and 4H-SiC(0001), with two interfaces", "formula": "Sc6Ti24C120H24O69Si120", "method": "Quenched from the melt with the learned potential PET-MAD, and partly relaxed in r²SCAN with the channel's inner planes held. The barriers use this stack's line-up, HSE06 edges for the channel, and dielectric-dependent PBE0 edges for the vibrating glass. The channel is two mirrored halves, whose backs are capped with hydrogen and face each other across a gap.", "check_against_measurements": {"summary": "Barriers for holes were compared with 18 photoemission values from three groups, mostly of simple oxides on GaN. A change of insulator within one group's values was 0.63 eV off, against 1.03 eV for predicting no change, but among the metal oxides alone it was hardly better than predicting no change. Barriers for electrons failed the same check (1.6 eV off, no better than no change), and oxynitrides, the interface's own dipole and the other properties are unchecked.", "properties": {"barrier for holes": {"bar": "missed, with an error in a change of 0.63 eV, where 0.5 was allowed and predicting no change gives 1.03", "least_change_taken_as_resolved": "0.65 eV"}}, "failed": {"barrier for electrons": "an error in a change of 1.63 eV, against a bar of 0.50 and 1.60 for predicting no change"}}, "known_limit": "Against 12 measured cases on GaN and SiC, ten of this method's conduction edges were within about 0.8 eV, as often high as low. MgO's was about 3 eV too low, and that of an oxide of Al and Ti 1.5 eV too high. So a change in the barrier for electrons between insulators was no better than predicting none.", "caveats": ["By our own rule, a cell is partly crystallised if its cations' strongest Bragg peak is over half a perfect crystal's. Glassy ones have 0.15 to 0.4 of it, and some lie between.", "The hybrid's gaps of these glasses can miss those of real films by about 2 eV either way. Silica's is 9.9 eV against a measured 8.9 (Afanas'ev and Stesmans, 2000), and MgO's barriers on GaN are 2.3 eV for holes and 0.1 for electrons, against a measured 1.2 and 2.8 (Supardan and colleagues, 2019)."], "quench_ps": 13.8, "partly_crystallised": false, "strongest_bragg_peak_of_the_cations": 0.484, "barriers_ev": {"electrons": 0.01, "holes": 1.625}, "r2scan_gap_at_one_k_point_ev": 1.952, "largest_force_left_ev_angstrom": 0.108, "structure_from_learned_potential": {"lattice_angstrom": [[9.228, 5.328, 0.0], [-9.228, 5.328, 0.0], [0.0, 0.0, 42.635]], "sites_fractional": [["Si", 0.9991, 0.502, 0.6436], ["Si", 0.1677, 0.8357, 0.6424], ["Si", 0.0018, 0.001, 0.6427], ["Si", 0.1682, 0.3337, 0.6419], ["Si", 0.3309, 0.6635, 0.6426], ["Si", 0.3317, 0.1668, 0.6426], ["Si", 0.4979, 0.501, 0.6427], ["Si", 0.6678, 0.8348, 0.6449], ["Si", 0.4979, 0.0024, 0.6424], ["Si", 0.6669, 0.3326, 0.6427], ["Si", 0.8348, 0.6698, 0.6427], ["Si", 0.8302, 0.1666, 0.6423], ["C", 0.166, 0.6677, 0.6282], ["C", 0.3327, 0.0012, 0.6276], ["C", 0.1666, 0.1671, 0.6274], ["C", 0.3325, 0.5002, 0.6269], ["C", 0.4998, 0.8341, 0.6297], ["C", 0.5, 0.3338, 0.6288], ["C", 0.6669, 0.6686, 0.6289], ["C", 0.8335, 0.0005, 0.6289], ["C", 0.6646, 0.1664, 0.6272], ["C", 0.8324, 0.5009, 0.6283], ["C", 0.0008, 0.8345, 0.6277], ["C", 0.9994, 0.3344, 0.629], ["Si", 0.1663, 0.6667, 0.5839], ["Si", 0.3332, 0.0002, 0.5835], ["Si", 0.1667, 0.1666, 0.5835], ["Si", 0.3331, 0.5, 0.5833], ["Si", 0.5002, 0.8335, 0.5844], ["Si", 0.4999, 0.3334, 0.5841], ["Si", 0.6667, 0.6673, 0.5842], ["Si", 0.8332, 0.9998, 0.5842], ["Si", 0.6661, 0.1665, 0.5834], ["Si", 0.8331, 0.5002, 0.5839], ["Si", 0.0001, 0.8335, 0.5837], ["Si", 0.9999, 0.3337, 0.5841], ["C", 0.1667, 0.5, 0.5691], ["C", 0.3333, 0.8333, 0.5691], ["C", 0.1667, 1.0, 0.5691], ["C", 0.3333, 0.3333, 0.5691], ["C", 0.5, 0.6667, 0.5691], ["C", 0.5, 0.1667, 0.5691], ["C", 0.6667, 0.5, 0.5691], ["C", 0.8333, 0.8333, 0.5691], ["C", 0.6667, 1.0, 0.5691], ["C", 0.8333, 0.3333, 0.5691], ["C", 0.0, 0.6667, 0.5691], ["C", 0.0, 0.1667, 0.5691], ["Si", 0.1667, 0.5, 0.5247], ["Si", 0.3333, 0.8333, 0.5247], ["Si", 0.1667, 1.0, 0.5247], ["Si", 0.3333, 0.3333, 0.5247], ["Si", 0.5, 0.6667, 0.5247], ["Si", 0.5, 0.1667, 0.5247], ["Si", 0.6667, 0.5, 0.5247], ["Si", 0.8333, 0.8333, 0.5247], ["Si", 0.6667, 1.0, 0.5247], ["Si", 0.8333, 0.3333, 0.5247], ["Si", 0.0, 0.6667, 0.5247], ["Si", 0.0, 0.1667, 0.5247], ["C", 0.1667, 0.6667, 0.5099], ["C", 0.3333, 0.0, 0.5099], ["C", 0.1667, 0.1667, 0.5099], ["C", 0.3333, 0.5, 0.5099], ["C", 0.5, 0.8333, 0.5099], ["C", 0.5, 0.3333, 0.5099], ["C", 0.6667, 0.6667, 0.5099], ["C", 0.8333, 0.0, 0.5099], ["C", 0.6667, 0.1667, 0.5099], ["C", 0.8333, 0.5, 0.5099], ["C", 0.0, 0.8333, 0.5099], ["C", 0.0, 0.3333, 0.5099], ["Si", 0.1667, 0.6667, 0.4656], ["Si", 0.3333, 0.0, 0.4656], ["Si", 0.1667, 0.1667, 0.4656], ["Si", 0.3333, 0.5, 0.4656], ["Si", 0.5, 0.8333, 0.4656], ["Si", 0.5, 0.3333, 0.4656], ["Si", 0.6667, 0.6667, 0.4656], ["Si", 0.8333, 0.0, 0.4656], ["Si", 0.6667, 0.1667, 0.4656], ["Si", 0.8333, 0.5, 0.4656], ["Si", 0.0, 0.8333, 0.4656], ["Si", 0.0, 0.3333, 0.4656], ["C", 1.0, 0.5, 0.451], ["C", 0.1667, 0.8333, 0.451], ["C", 0.0, 0.0, 0.451], ["C", 0.1667, 0.3333, 0.451], ["C", 0.3333, 0.6667, 0.451], ["C", 0.3333, 0.1667, 0.451], ["C", 0.5, 0.5, 0.451], ["C", 0.6667, 0.8333, 0.451], ["C", 0.5, 1.0, 0.451], ["C", 0.6667, 0.3333, 0.451], ["C", 0.8333, 0.6667, 0.451], ["C", 0.8333, 0.1667, 0.451], ["Si", 1.0, 0.5, 0.4065], ["Si", 0.1667, 0.8333, 0.4065], ["Si", 0.0, 0.0, 0.4065], ["Si", 0.1667, 0.3333, 0.4065], ["Si", 0.3333, 0.6667, 0.4065], ["Si", 0.3333, 0.1667, 0.4065], ["Si", 0.5, 0.5, 0.4065], ["Si", 0.6667, 0.8333, 0.4065], ["Si", 0.5, 1.0, 0.4065], ["Si", 0.6667, 0.3333, 0.4065], ["Si", 0.8333, 0.6667, 0.4065], ["Si", 0.8333, 0.1667, 0.4065], ["C", 0.1667, 0.6667, 0.3917], ["C", 0.3333, 0.0, 0.3917], ["C", 0.1667, 0.1667, 0.3917], ["C", 0.3333, 0.5, 0.3917], ["C", 0.5, 0.8333, 0.3917], ["C", 0.5, 0.3333, 0.3917], ["C", 0.6667, 0.6667, 0.3917], ["C", 0.8333, 0.0, 0.3917], ["C", 0.6667, 0.1667, 0.3917], ["C", 0.8333, 0.5, 0.3917], ["C", 0.0, 0.8333, 0.3917], ["C", 0.0, 0.3333, 0.3917], ["H", 0.1667, 0.6667, 0.3667], ["H", 0.3333, 0.0, 0.3667], ["H", 0.1667, 0.1667, 0.3667], ["H", 0.3333, 0.5, 0.3667], ["H", 0.5, 0.8333, 0.3667], ["H", 0.5, 0.3333, 0.3667], ["H", 0.6667, 0.6667, 0.3667], ["H", 0.8333, 0.0, 0.3667], ["H", 0.6667, 0.1667, 0.3667], ["H", 0.8333, 0.5, 0.3667], ["H", 0.0, 0.8333, 0.3667], ["H", 0.0, 0.3333, 0.3667], ["Si", 0.0027, 0.5061, 0.9995], ["Si", 0.1692, 0.8418, 0.9995], ["Si", 0.0022, 0.0086, 0.9982], ["Si", 0.1649, 0.3384, 0.9995], ["Si", 0.3313, 0.6689, 0.9999], ["Si", 0.3376, 0.175, 0.9986], ["Si", 0.4982, 0.5041, 0.0022], ["Si", 0.6668, 0.8348, 0.0005], ["Si", 0.5033, 0.0056, 0.001], ["Si", 0.6644, 0.3373, 0.9999], ["Si", 0.8318, 0.6696, 0.0003], ["Si", 0.8333, 0.1716, 0.0007], ["C", 0.1675, 0.6733, 0.0148], ["C", 0.3355, 0.0067, 0.0142], ["C", 0.1689, 0.1722, 0.0137], ["C", 0.3309, 0.5027, 0.0152], ["C", 0.4999, 0.8352, 0.0144], ["C", 0.4996, 0.3376, 0.0154], ["C", 0.6674, 0.6696, 0.0158], ["C", 0.8339, 0.0033, 0.0143], ["C", 0.6682, 0.1726, 0.0155], ["C", 0.8341, 0.5038, 0.0139], ["C", 0.9994, 0.8386, 0.0135], ["C", 0.9996, 0.3379, 0.015], ["Si", 0.1669, 0.6679, 0.0589], ["Si", 0.3335, 0.0012, 0.0587], ["Si", 0.1672, 0.1676, 0.0584], ["Si", 0.3324, 0.5001, 0.0592], ["Si", 0.4998, 0.8333, 0.0589], ["Si", 0.4995, 0.3335, 0.0593], ["Si", 0.6671, 0.6672, 0.0596], ["Si", 0.8337, 0.0004, 0.0588], ["Si", 0.6671, 0.168, 0.0593], ["Si", 0.8336, 0.5006, 0.0587], ["Si", 0.9998, 0.8344, 0.0585], ["Si", 0.0, 0.3343, 0.059], ["C", 0.1667, 0.5, 0.0737], ["C", 0.3333, 0.8333, 0.0737], ["C", 0.1667, 1.0, 0.0737], ["C", 0.3333, 0.3333, 0.0737], ["C", 0.5, 0.6667, 0.0737], ["C", 0.5, 0.1667, 0.0737], ["C", 0.6667, 0.5, 0.0737], ["C", 0.8333, 0.8333, 0.0737], ["C", 0.6667, 1.0, 0.0737], ["C", 0.8333, 0.3333, 0.0737], ["C", 0.0, 0.6667, 0.0737], ["C", 0.0, 0.1667, 0.0737], ["Si", 0.1667, 0.5, 0.1181], ["Si", 0.3333, 0.8333, 0.1181], ["Si", 0.1667, 1.0, 0.1181], ["Si", 0.3333, 0.3333, 0.1181], ["Si", 0.5, 0.6667, 0.1181], ["Si", 0.5, 0.1667, 0.1181], ["Si", 0.6667, 0.5, 0.1181], ["Si", 0.8333, 0.8333, 0.1181], ["Si", 0.6667, 1.0, 0.1181], ["Si", 0.8333, 0.3333, 0.1181], ["Si", 0.0, 0.6667, 0.1181], ["Si", 0.0, 0.1667, 0.1181], ["C", 0.1667, 0.6667, 0.1329], ["C", 0.3333, 0.0, 0.1329], ["C", 0.1667, 0.1667, 0.1329], ["C", 0.3333, 0.5, 0.1329], ["C", 0.5, 0.8333, 0.1329], ["C", 0.5, 0.3333, 0.1329], ["C", 0.6667, 0.6667, 0.1329], ["C", 0.8333, 0.0, 0.1329], ["C", 0.6667, 0.1667, 0.1329], ["C", 0.8333, 0.5, 0.1329], ["C", 0.0, 0.8333, 0.1329], ["C", 0.0, 0.3333, 0.1329], ["Si", 0.1667, 0.6667, 0.1772], ["Si", 0.3333, 0.0, 0.1772], ["Si", 0.1667, 0.1667, 0.1772], ["Si", 0.3333, 0.5, 0.1772], ["Si", 0.5, 0.8333, 0.1772], ["Si", 0.5, 0.3333, 0.1772], ["Si", 0.6667, 0.6667, 0.1772], ["Si", 0.8333, 0.0, 0.1772], ["Si", 0.6667, 0.1667, 0.1772], ["Si", 0.8333, 0.5, 0.1772], ["Si", 0.0, 0.8333, 0.1772], ["Si", 0.0, 0.3333, 0.1772], ["C", 1.0, 0.5, 0.1918], ["C", 0.1667, 0.8333, 0.1918], ["C", 0.0, 0.0, 0.1918], ["C", 0.1667, 0.3333, 0.1918], ["C", 0.3333, 0.6667, 0.1918], ["C", 0.3333, 0.1667, 0.1918], ["C", 0.5, 0.5, 0.1918], ["C", 0.6667, 0.8333, 0.1918], ["C", 0.5, 1.0, 0.1918], ["C", 0.6667, 0.3333, 0.1918], ["C", 0.8333, 0.6667, 0.1918], ["C", 0.8333, 0.1667, 0.1918], ["Si", 1.0, 0.5, 0.2362], ["Si", 0.1667, 0.8333, 0.2362], ["Si", 0.0, 0.0, 0.2362], ["Si", 0.1667, 0.3333, 0.2362], ["Si", 0.3333, 0.6667, 0.2362], ["Si", 0.3333, 0.1667, 0.2362], ["Si", 0.5, 0.5, 0.2362], ["Si", 0.6667, 0.8333, 0.2362], ["Si", 0.5, 1.0, 0.2362], ["Si", 0.6667, 0.3333, 0.2362], ["Si", 0.8333, 0.6667, 0.2362], ["Si", 0.8333, 0.1667, 0.2362], ["C", 0.1667, 0.6667, 0.251], ["C", 0.3333, 0.0, 0.251], ["C", 0.1667, 0.1667, 0.251], ["C", 0.3333, 0.5, 0.251], ["C", 0.5, 0.8333, 0.251], ["C", 0.5, 0.3333, 0.251], ["C", 0.6667, 0.6667, 0.251], ["C", 0.8333, 0.0, 0.251], ["C", 0.6667, 0.1667, 0.251], ["C", 0.8333, 0.5, 0.251], ["C", 0.0, 0.8333, 0.251], ["C", 0.0, 0.3333, 0.251], ["H", 0.1667, 0.6667, 0.2761], ["H", 0.3333, 0.0, 0.2761], ["H", 0.1667, 0.1667, 0.2761], ["H", 0.3333, 0.5, 0.2761], ["H", 0.5, 0.8333, 0.2761], ["H", 0.5, 0.3333, 0.2761], ["H", 0.6667, 0.6667, 0.2761], ["H", 0.8333, 0.0, 0.2761], ["H", 0.6667, 0.1667, 0.2761], ["H", 0.8333, 0.5, 0.2761], ["H", 0.0, 0.8333, 0.2761], ["H", 0.0, 0.3333, 0.2761], ["Ti", 0.6507, 0.6571, 0.9414], ["Ti", 0.5374, 0.7526, 0.812], ["O", 0.205, 0.5221, 0.7348], ["O", 0.476, 0.8672, 0.7968], ["O", 0.6658, 0.8178, 0.9619], ["O", 0.7343, 0.3896, 0.7974], ["O", 0.4833, 0.5036, 0.6803], ["Ti", 0.7052, 0.436, 0.8363], ["O", 0.8205, 0.6664, 0.9604], ["O", 0.5816, 0.2654, 0.8534], ["O", 0.2512, 0.96, 0.7921], ["O", 0.0339, 0.0089, 0.8196], ["O", 0.8759, 0.5246, 0.8588], ["O", 0.1764, 0.8433, 0.6813], ["O", 0.014, 0.1865, 0.7311], ["O", 0.678, 0.3275, 0.6813], ["O", 0.8523, 0.846, 0.7339], ["O", 0.4606, 0.316, 0.7888], ["Ti", 0.6079, 0.3281, 0.7637], ["Sc", 0.1814, 0.0286, 0.9254], ["O", 0.6528, 0.2141, 0.9107], ["Ti", 0.0712, 0.6093, 0.8644], ["Ti", 0.1791, 0.5161, 0.9344], ["O", 0.532, 0.9385, 0.9051], ["O", 0.6595, 0.7735, 0.777], ["Ti", 0.6722, 0.8329, 0.7267], ["O", 0.3137, 0.6497, 0.9617], ["Ti", 0.3135, 0.8425, 0.7771], ["O", 0.0003, 0.6871, 0.7288], ["O", 0.5481, 0.4421, 0.9094], ["O", 0.81, 0.0417, 0.9101], ["O", 0.1487, 0.3448, 0.9611], ["O", 0.1808, 0.3299, 0.6802], ["Ti", 0.1423, 0.3445, 0.8757], ["Ti", 0.6606, 0.0662, 0.9326], ["O", 0.3212, 0.1555, 0.6813], ["O", 0.1394, 0.4931, 0.8515], ["O", 0.7317, 0.8496, 0.8327], ["O", 0.3485, 0.1861, 0.9598], ["Ti", 0.8331, 0.863, 0.7974], ["Sc", 0.1691, 0.6628, 0.7103], ["O", 0.6692, 0.478, 0.7401], ["O", 0.4992, 0.1524, 0.734], ["Ti", 0.9904, 0.8399, 0.7111], ["O", 0.0384, 0.849, 0.9071], ["Ti", 0.514, 0.2768, 0.9287], ["O", 0.165, 0.8548, 0.9613], ["O", 0.1786, 0.6675, 0.7874], ["O", 0.8322, 0.1654, 0.9623], ["Ti", 0.3585, 0.5122, 0.71], ["Ti", 0.4722, 0.544, 0.8791], ["Ti", 0.877, 0.1859, 0.7538], ["O", 0.6086, 0.0254, 0.8511], ["Ti", 0.0185, 0.1789, 0.8119], ["O", 0.1472, 0.7902, 0.848], ["Sc", 0.1838, 0.4848, 0.7804], ["O", 0.8044, 0.1615, 0.6803], ["O", 0.8656, 0.0497, 0.7839], ["O", 0.6739, 0.8405, 0.6834], ["O", 0.3085, 0.5068, 0.9043], ["O", 0.0279, 0.3439, 0.9102], ["Ti", 0.094, 0.8732, 0.8173], ["O", 0.0157, 0.033, 0.9597], ["Ti", 0.3382, 0.0234, 0.7115], ["O", 0.9924, 0.2078, 0.8516], ["O", 0.9205, 0.7501, 0.7998], ["O", 0.0142, 0.0004, 0.6809], ["Sc", 0.8233, 0.504, 0.71], ["O", 0.017, 0.5213, 0.9613], ["O", 0.9767, 0.3148, 0.7859], ["O", 0.4793, 0.6961, 0.8556], ["O", 0.2025, 0.3046, 0.8002], ["O", 0.5223, 0.0157, 0.9634], ["O", 0.9976, 0.5126, 0.682], ["O", 0.3113, 0.3358, 0.7305], ["O", 0.7862, 0.2983, 0.7364], ["O", 0.6476, 0.3375, 0.9621], ["O", 0.3232, 0.3714, 0.8572], ["Ti", 0.5327, 0.1012, 0.8762], ["Ti", 0.6666, 0.1548, 0.7068], ["O", 0.6333, 0.7098, 0.9021], ["O", 0.1213, 0.6265, 0.9066], ["O", 0.4933, 0.0209, 0.6814], ["Ti", 0.1685, 0.1894, 0.7103], ["Sc", 0.6605, 0.8961, 0.876], ["Sc", 0.0114, 0.6991, 0.9343], ["O", 0.3982, 0.5661, 0.7978], ["O", 0.3178, 0.8569, 0.7332], ["O", 0.5025, 0.5176, 0.9639], ["O", 0.316, 0.644, 0.6807], ["Ti", 0.3984, 0.4049, 0.8146], ["O", 0.5823, 0.5196, 0.8386], ["O", 0.3822, 0.1162, 0.9027], ["O", 0.1229, 0.1713, 0.9049], ["Ti", 0.985, 0.1648, 0.9306], ["O", 0.4995, 0.6696, 0.7296], ["O", 0.8483, 0.6794, 0.6813], ["O", 0.6922, 0.0211, 0.734], ["O", 0.1678, 0.0117, 0.7279]]}, "structure_after_r2scan": {"lattice_angstrom": [[9.228, 5.328, 0.0], [-9.228, 5.328, 0.0], [0.0, 0.0, 42.635]], "sites_fractional": [["Si", 0.9989, 0.4986, 0.6435], ["Si", 0.1679, 0.8326, 0.6424], ["Si", 0.0016, 0.998, 0.6426], ["Si", 0.1684, 0.3305, 0.6419], ["Si", 0.3307, 0.6602, 0.6425], ["Si", 0.3318, 0.1638, 0.6427], ["Si", 0.4984, 0.4985, 0.6426], ["Si", 0.6677, 0.8317, 0.6444], ["Si", 0.4978, 0.9993, 0.6421], ["Si", 0.667, 0.3297, 0.6429], ["Si", 0.8345, 0.6666, 0.6426], ["Si", 0.8301, 0.1632, 0.642], ["C", 0.166, 0.6649, 0.6283], ["C", 0.3327, 0.9987, 0.6276], ["C", 0.1666, 0.1643, 0.6275], ["C", 0.3327, 0.4974, 0.6269], ["C", 0.4995, 0.8313, 0.6296], ["C", 0.5001, 0.3312, 0.629], ["C", 0.6671, 0.6659, 0.6287], ["C", 0.8336, 0.9978, 0.6287], ["C", 0.6648, 0.164, 0.6271], ["C", 0.8323, 0.4983, 0.6284], ["C", 0.0008, 0.8317, 0.6279], ["C", 0.9996, 0.3316, 0.6291], ["Si", 0.1663, 0.6662, 0.5839], ["Si", 0.3331, 0.9998, 0.5835], ["Si", 0.1667, 0.1661, 0.5836], ["Si", 0.3331, 0.4995, 0.5834], ["Si", 0.5001, 0.8329, 0.5843], ["Si", 0.5, 0.3328, 0.5842], ["Si", 0.6668, 0.6667, 0.5841], ["Si", 0.8333, 0.9993, 0.5841], ["Si", 0.666, 0.1662, 0.5834], ["Si", 0.833, 0.4997, 0.584], ["Si", 0.0002, 0.833, 0.5837], ["Si", 1.0, 0.3332, 0.5841], ["C", 0.1667, 0.5, 0.5691], ["C", 0.3333, 0.8333, 0.5691], ["C", 0.1667, 1.0, 0.5691], ["C", 0.3333, 0.3333, 0.5691], ["C", 0.5, 0.6667, 0.5691], ["C", 0.5, 0.1667, 0.5691], ["C", 0.6667, 0.5, 0.5691], ["C", 0.8333, 0.8333, 0.5691], ["C", 0.6667, 1.0, 0.5691], ["C", 0.8333, 0.3333, 0.5691], ["C", 0.0, 0.6667, 0.5691], ["C", 0.0, 0.1667, 0.5691], ["Si", 0.1667, 0.5, 0.5247], ["Si", 0.3333, 0.8333, 0.5247], ["Si", 0.1667, 1.0, 0.5247], ["Si", 0.3333, 0.3333, 0.5247], ["Si", 0.5, 0.6667, 0.5247], ["Si", 0.5, 0.1667, 0.5247], ["Si", 0.6667, 0.5, 0.5247], ["Si", 0.8333, 0.8333, 0.5247], ["Si", 0.6667, 1.0, 0.5247], ["Si", 0.8333, 0.3333, 0.5247], ["Si", 0.0, 0.6667, 0.5247], ["Si", 0.0, 0.1667, 0.5247], ["C", 0.1667, 0.6667, 0.5099], ["C", 0.3333, 0.0, 0.5099], ["C", 0.1667, 0.1667, 0.5099], ["C", 0.3333, 0.5, 0.5099], ["C", 0.5, 0.8333, 0.5099], ["C", 0.5, 0.3333, 0.5099], ["C", 0.6667, 0.6667, 0.5099], ["C", 0.8333, 0.0, 0.5099], ["C", 0.6667, 0.1667, 0.5099], ["C", 0.8333, 0.5, 0.5099], ["C", 0.0, 0.8333, 0.5099], ["C", 0.0, 0.3333, 0.5099], ["Si", 0.1667, 0.6667, 0.4656], ["Si", 0.3333, 0.0, 0.4656], ["Si", 0.1667, 0.1667, 0.4656], ["Si", 0.3333, 0.5, 0.4656], ["Si", 0.5, 0.8333, 0.4656], ["Si", 0.5, 0.3333, 0.4656], ["Si", 0.6667, 0.6667, 0.4656], ["Si", 0.8333, 0.0, 0.4656], ["Si", 0.6667, 0.1667, 0.4656], ["Si", 0.8333, 0.5, 0.4656], ["Si", 0.0, 0.8333, 0.4656], ["Si", 0.0, 0.3333, 0.4656], ["C", 1.0, 0.5, 0.451], ["C", 0.1667, 0.8333, 0.451], ["C", 0.0, 0.0, 0.451], ["C", 0.1667, 0.3333, 0.451], ["C", 0.3333, 0.6667, 0.451], ["C", 0.3333, 0.1667, 0.451], ["C", 0.5, 0.5, 0.451], ["C", 0.6667, 0.8333, 0.451], ["C", 0.5, 1.0, 0.451], ["C", 0.6667, 0.3333, 0.451], ["C", 0.8333, 0.6667, 0.451], ["C", 0.8333, 0.1667, 0.451], ["Si", 1.0, 0.5, 0.4065], ["Si", 0.1667, 0.8333, 0.4065], ["Si", 0.0, 0.0, 0.4065], ["Si", 0.1667, 0.3333, 0.4065], ["Si", 0.3333, 0.6667, 0.4065], ["Si", 0.3333, 0.1667, 0.4065], ["Si", 0.5, 0.5, 0.4065], ["Si", 0.6667, 0.8333, 0.4065], ["Si", 0.5, 1.0, 0.4065], ["Si", 0.6667, 0.3333, 0.4065], ["Si", 0.8333, 0.6667, 0.4065], ["Si", 0.8333, 0.1667, 0.4065], ["C", 0.1667, 0.6667, 0.3917], ["C", 0.3333, 0.0, 0.3917], ["C", 0.1667, 0.1667, 0.3917], ["C", 0.3333, 0.5, 0.3917], ["C", 0.5, 0.8333, 0.3917], ["C", 0.5, 0.3333, 0.3917], ["C", 0.6667, 0.6667, 0.3917], ["C", 0.8333, 0.0, 0.3917], ["C", 0.6667, 0.1667, 0.3917], ["C", 0.8333, 0.5, 0.3917], ["C", 0.0, 0.8333, 0.3917], ["C", 0.0, 0.3333, 0.3917], ["H", 0.1667, 0.6667, 0.3667], ["H", 0.3333, 0.0, 0.3667], ["H", 0.1667, 0.1667, 0.3667], ["H", 0.3333, 0.5, 0.3667], ["H", 0.5, 0.8333, 0.3667], ["H", 0.5, 0.3333, 0.3667], ["H", 0.6667, 0.6667, 0.3667], ["H", 0.8333, 0.0, 0.3667], ["H", 0.6667, 0.1667, 0.3667], ["H", 0.8333, 0.5, 0.3667], ["H", 0.0, 0.8333, 0.3667], ["H", 0.0, 0.3333, 0.3667], ["Si", 0.002, 0.5011, 0.9996], ["Si", 0.1678, 0.8366, 0.9996], ["Si", 0.0019, 0.0041, 0.999], ["Si", 0.1642, 0.3338, 0.9998], ["Si", 0.3299, 0.6646, 0.9996], ["Si", 0.3362, 0.1696, 0.9986], ["Si", 0.4984, 0.501, 0.0013], ["Si", 0.6662, 0.8362, 0.0016], ["Si", 0.5013, 0.0019, 0.001], ["Si", 0.6642, 0.3332, 0.9993], ["Si", 0.8333, 0.6674, 0.0009], ["Si", 0.8328, 0.1676, 0.0006], ["C", 0.1669, 0.6693, 0.0146], ["C", 0.3341, 0.0025, 0.0142], ["C", 0.1687, 0.1687, 0.0138], ["C", 0.3315, 0.4995, 0.0148], ["C", 0.4977, 0.8322, 0.0146], ["C", 0.4995, 0.3349, 0.0147], ["C", 0.6672, 0.6687, 0.0151], ["C", 0.8344, 0.0013, 0.0148], ["C", 0.6676, 0.1691, 0.0151], ["C", 0.8334, 0.5003, 0.0137], ["C", 0.9998, 0.8357, 0.0141], ["C", 0.9991, 0.3341, 0.0149], ["Si", 0.1668, 0.6672, 0.0588], ["Si", 0.3333, 0.0004, 0.0587], ["Si", 0.1673, 0.1671, 0.0585], ["Si", 0.3325, 0.4994, 0.059], ["Si", 0.499, 0.8326, 0.059], ["Si", 0.4994, 0.333, 0.0589], ["Si", 0.667, 0.667, 0.0594], ["Si", 0.8338, 0.0002, 0.0591], ["Si", 0.6671, 0.1675, 0.0591], ["Si", 0.8334, 0.4996, 0.0586], ["Si", 0.9999, 0.8339, 0.0587], ["Si", 0.9996, 0.3334, 0.059], ["C", 0.1667, 0.5, 0.0737], ["C", 0.3333, 0.8333, 0.0737], ["C", 0.1667, 1.0, 0.0737], ["C", 0.3333, 0.3333, 0.0737], ["C", 0.5, 0.6667, 0.0737], ["C", 0.5, 0.1667, 0.0737], ["C", 0.6667, 0.5, 0.0737], ["C", 0.8333, 0.8333, 0.0737], ["C", 0.6667, 1.0, 0.0737], ["C", 0.8333, 0.3333, 0.0737], ["C", 0.0, 0.6667, 0.0737], ["C", 0.0, 0.1667, 0.0737], ["Si", 0.1667, 0.5, 0.1181], ["Si", 0.3333, 0.8333, 0.1181], ["Si", 0.1667, 1.0, 0.1181], ["Si", 0.3333, 0.3333, 0.1181], ["Si", 0.5, 0.6667, 0.1181], ["Si", 0.5, 0.1667, 0.1181], ["Si", 0.6667, 0.5, 0.1181], ["Si", 0.8333, 0.8333, 0.1181], ["Si", 0.6667, 1.0, 0.1181], ["Si", 0.8333, 0.3333, 0.1181], ["Si", 0.0, 0.6667, 0.1181], ["Si", 0.0, 0.1667, 0.1181], ["C", 0.1667, 0.6667, 0.1329], ["C", 0.3333, 0.0, 0.1329], ["C", 0.1667, 0.1667, 0.1329], ["C", 0.3333, 0.5, 0.1329], ["C", 0.5, 0.8333, 0.1329], ["C", 0.5, 0.3333, 0.1329], ["C", 0.6667, 0.6667, 0.1329], ["C", 0.8333, 0.0, 0.1329], ["C", 0.6667, 0.1667, 0.1329], ["C", 0.8333, 0.5, 0.1329], ["C", 0.0, 0.8333, 0.1329], ["C", 0.0, 0.3333, 0.1329], ["Si", 0.1667, 0.6667, 0.1772], ["Si", 0.3333, 0.0, 0.1772], ["Si", 0.1667, 0.1667, 0.1772], ["Si", 0.3333, 0.5, 0.1772], ["Si", 0.5, 0.8333, 0.1772], ["Si", 0.5, 0.3333, 0.1772], ["Si", 0.6667, 0.6667, 0.1772], ["Si", 0.8333, 0.0, 0.1772], ["Si", 0.6667, 0.1667, 0.1772], ["Si", 0.8333, 0.5, 0.1772], ["Si", 0.0, 0.8333, 0.1772], ["Si", 0.0, 0.3333, 0.1772], ["C", 1.0, 0.5, 0.1918], ["C", 0.1667, 0.8333, 0.1918], ["C", 0.0, 0.0, 0.1918], ["C", 0.1667, 0.3333, 0.1918], ["C", 0.3333, 0.6667, 0.1918], ["C", 0.3333, 0.1667, 0.1918], ["C", 0.5, 0.5, 0.1918], ["C", 0.6667, 0.8333, 0.1918], ["C", 0.5, 1.0, 0.1918], ["C", 0.6667, 0.3333, 0.1918], ["C", 0.8333, 0.6667, 0.1918], ["C", 0.8333, 0.1667, 0.1918], ["Si", 1.0, 0.5, 0.2362], ["Si", 0.1667, 0.8333, 0.2362], ["Si", 0.0, 0.0, 0.2362], ["Si", 0.1667, 0.3333, 0.2362], ["Si", 0.3333, 0.6667, 0.2362], ["Si", 0.3333, 0.1667, 0.2362], ["Si", 0.5, 0.5, 0.2362], ["Si", 0.6667, 0.8333, 0.2362], ["Si", 0.5, 1.0, 0.2362], ["Si", 0.6667, 0.3333, 0.2362], ["Si", 0.8333, 0.6667, 0.2362], ["Si", 0.8333, 0.1667, 0.2362], ["C", 0.1667, 0.6667, 0.251], ["C", 0.3333, 0.0, 0.251], ["C", 0.1667, 0.1667, 0.251], ["C", 0.3333, 0.5, 0.251], ["C", 0.5, 0.8333, 0.251], ["C", 0.5, 0.3333, 0.251], ["C", 0.6667, 0.6667, 0.251], ["C", 0.8333, 0.0, 0.251], ["C", 0.6667, 0.1667, 0.251], ["C", 0.8333, 0.5, 0.251], ["C", 0.0, 0.8333, 0.251], ["C", 0.0, 0.3333, 0.251], ["H", 0.1667, 0.6667, 0.2761], ["H", 0.3333, 0.0, 0.2761], ["H", 0.1667, 0.1667, 0.2761], ["H", 0.3333, 0.5, 0.2761], ["H", 0.5, 0.8333, 0.2761], ["H", 0.5, 0.3333, 0.2761], ["H", 0.6667, 0.6667, 0.2761], ["H", 0.8333, 0.0, 0.2761], ["H", 0.6667, 0.1667, 0.2761], ["H", 0.8333, 0.5, 0.2761], ["H", 0.0, 0.8333, 0.2761], ["H", 0.0, 0.3333, 0.2761], ["Ti", 0.6602, 0.6712, 0.9444], ["Ti", 0.5392, 0.7283, 0.8127], ["O", 0.2026, 0.5092, 0.7342], ["O", 0.4797, 0.8453, 0.7971], ["O", 0.6644, 0.8328, 0.9622], ["O", 0.7305, 0.3541, 0.7984], ["O", 0.486, 0.5, 0.6803], ["Ti", 0.6919, 0.3898, 0.8376], ["O", 0.8247, 0.6666, 0.9612], ["O", 0.5682, 0.2167, 0.8535], ["O", 0.2562, 0.9378, 0.7931], ["O", 0.0342, 0.9855, 0.8185], ["O", 0.8613, 0.4842, 0.8605], ["O", 0.1767, 0.838, 0.6814], ["O", 0.0115, 0.1741, 0.7307], ["O", 0.6787, 0.322, 0.6815], ["O", 0.8521, 0.8374, 0.734], ["O", 0.4591, 0.2902, 0.7884], ["Ti", 0.6111, 0.3101, 0.7638], ["Sc", 0.1751, 0.0075, 0.9261], ["O", 0.6475, 0.175, 0.9112], ["Ti", 0.0587, 0.5776, 0.8648], ["Ti", 0.1781, 0.5012, 0.9347], ["O", 0.5297, 0.8956, 0.907], ["O", 0.6569, 0.7488, 0.7768], ["Ti", 0.6709, 0.8232, 0.7259], ["O", 0.3121, 0.6407, 0.9613], ["Ti", 0.319, 0.8232, 0.777], ["O", 0.0011, 0.6806, 0.7285], ["O", 0.5195, 0.385, 0.9061], ["O", 0.8118, 0.0164, 0.9109], ["O", 0.1486, 0.3352, 0.9612], ["O", 0.1833, 0.3253, 0.6803], ["Ti", 0.1356, 0.3191, 0.8761], ["Ti", 0.6537, 0.0255, 0.9343], ["O", 0.3202, 0.1491, 0.6814], ["O", 0.1332, 0.4688, 0.8514], ["O", 0.7363, 0.8244, 0.8318], ["O", 0.3452, 0.1713, 0.9597], ["Ti", 0.8327, 0.8406, 0.7953], ["Sc", 0.1687, 0.6531, 0.7103], ["O", 0.6741, 0.4662, 0.742], ["O", 0.5003, 0.142, 0.7336], ["Ti", 0.9912, 0.8334, 0.7108], ["O", 0.0294, 0.8303, 0.9074], ["Ti", 0.508, 0.2399, 0.9291], ["O", 0.1595, 0.8418, 0.9613], ["O", 0.1823, 0.6479, 0.7865], ["O", 0.8314, 0.1539, 0.9621], ["Ti", 0.3574, 0.5035, 0.7094], ["Ti", 0.4642, 0.503, 0.8807], ["Ti", 0.8757, 0.1708, 0.7542], ["O", 0.6022, 0.9829, 0.8526], ["Ti", 0.0178, 0.1546, 0.8116], ["O", 0.1302, 0.7565, 0.8476], ["Sc", 0.1868, 0.4642, 0.7798], ["O", 0.8051, 0.1546, 0.6801], ["O", 0.8636, 0.0299, 0.7835], ["O", 0.6741, 0.834, 0.683], ["O", 0.3057, 0.4849, 0.9047], ["O", 0.0234, 0.3259, 0.9101], ["Ti", 0.0915, 0.8477, 0.8162], ["O", 0.0126, 0.0208, 0.9604], ["Ti", 0.3384, 0.0124, 0.7112], ["O", 0.9894, 0.1818, 0.8513], ["O", 0.924, 0.7307, 0.7963], ["O", 0.0142, 0.9951, 0.6809], ["Sc", 0.8231, 0.4979, 0.71], ["O", 0.0156, 0.5096, 0.9614], ["O", 0.9795, 0.2969, 0.7861], ["O", 0.4879, 0.6661, 0.8561], ["O", 0.2017, 0.2801, 0.7996], ["O", 0.5162, 0.0072, 0.9632], ["O", 0.9965, 0.5066, 0.682], ["O", 0.3113, 0.3283, 0.7306], ["O", 0.787, 0.2863, 0.7367], ["O", 0.6471, 0.3284, 0.9613], ["O", 0.3147, 0.3463, 0.857], ["Ti", 0.5254, 0.0587, 0.8782], ["Ti", 0.6682, 0.1471, 0.7065], ["O", 0.6378, 0.6759, 0.9037], ["O", 0.1166, 0.6071, 0.9065], ["O", 0.4931, 0.0146, 0.6812], ["Ti", 0.1698, 0.1808, 0.7099], ["Sc", 0.6642, 0.863, 0.8762], ["Sc", 0.0076, 0.6814, 0.9344], ["O", 0.3997, 0.5411, 0.7979], ["O", 0.318, 0.8464, 0.7331], ["O", 0.5098, 0.5186, 0.9627], ["O", 0.3152, 0.638, 0.6806], ["Ti", 0.3972, 0.3785, 0.8143], ["O", 0.5749, 0.4777, 0.8398], ["O", 0.3741, 0.0713, 0.9044], ["O", 0.1214, 0.1555, 0.9056], ["Ti", 0.9811, 0.1496, 0.9313], ["O", 0.4952, 0.6644, 0.7295], ["O", 0.8475, 0.6734, 0.6814], ["O", 0.6892, 0.009, 0.7338], ["O", 0.1689, 0.0043, 0.728]]}, "definitions": "The barrier for holes is the channel's valence edge less the insulator's, and that for electrons is the insulator's conduction edge less the channel's. By our own rule, the glass's valence edge passes over one filled level for every 20 anions, which in oxides usually puts it 0.2 to 0.7 eV under the highest, and with nitrogen can put it further. Its conduction edge passes over up to as many empty levels that are spread over fewer than ten atoms.", "run_times": ["r²SCAN and HSE06 on the channel's crystal (8 atoms): 8 s on 16 vCPUs (Intel Xeon).", "melt, quench and vibrations of the glass with PET-MAD, 6 runs (116 atoms): 2,890 to 3,212 s each on 4 vCPUs (AMD EPYC).", "r²SCAN relaxation of the glass in the DFT code, 6 runs (116 atoms): 188 to 432 s each on 16 vCPUs (AMD EPYC, Intel Xeon).", "levels of the glass in the DFT code, once with HSE06 and twice with dielectric-dependent PBE0, 6 runs (116 atoms): 326 to 582 s each on 16 vCPUs (AMD EPYC, Intel Xeon).", "melt and quench of the insulator on the channel with PET-MAD, 10 runs (267 atoms): 1,107 to 2,271 s each on 16 vCPUs (AMD EPYC, Intel Xeon).", "r²SCAN relaxation of the stack in the DFT code, 10 runs (363 atoms): 186 to 449 s each on 16 vCPUs (Intel Xeon)."]}